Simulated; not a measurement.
{"formula": "MgCrO4", "space_group": "C2/m", "property": "band gap", "method": {"name": "HSE06, without phonons or spin–orbit coupling, but for the values that name the coupling", "program": "dft", "known_error": "We have no test on chromates, and in our tests on 35 oxides of other early transition metals with wide gaps, HSE06 lay 1.0 eV above the measured edge of absorption on average."}, "notes": ["The chromate ion also absorbs light below this gap, by an excitation within the ion, so the gap is no edge of absorption.", "The remaining notes are on the crystal's structure and ground state.", "A real form can lie above another if it is made at high pressure or temperature. DFT can also misrank two forms, as r²SCAN puts rutile above anatase, and hcp Co above bcc."], "structure": {"cell": {"a": 9.92, "b": 9.125, "c": 6.743, "beta": 103.89}, "sites": [["Mg", "4g", 0, 0.1806, 0], ["Mg", "4i", 0.2043, 0, 0.3641], ["Cr", "4h", 0, 0.2551, 0.5], ["Cr", "4i", 0.2754, 0, 0.9108], ["O", "4i", 0.143, 0, 0.0373], ["O", "4i", 0.2135, 0, 0.6667], ["O", "8j", 0.0441, 0.1556, 0.3167], ["O", "8j", 0.133, 0.3533, 0.6038], ["O", "8j", 0.136, 0.3524, 0.0233]], "relaxed_in": "r²SCAN", "starting_structure": "a calculated one from the Materials Project"}, "values": {"band_gap_eV": 3.78, "gap_type": "direct", "valence_top_at": "Γ", "conduction_bottom_at": "Γ", "least_direct_gap_eV": 3.78, "band_gap_with_spin_orbit_eV": 3.78}, "ground_state": {"method": "r²SCAN", "program": "dft", "energy_above_hull_meV_per_atom": 14, "band_gap_eV": 2.64, "magnetic_order": "none"}, "notes_on_the_results": {"notes": ["Spin–orbit coupling doesn't change the gap in r²SCAN on this structure, and so is taken not to change HSE06's.", "The remaining notes are on the crystal's structure and ground state.", "The crystal lies 14 meV per atom above another structure of this formula, one from the Materials Project in space group Cmcm."]}, "run_times": {"this_property": ["HSE06 single point with band energies (24 atoms, 45 k-points, bands at 4 k-points): 65 s on 16 vCPUs (Intel Xeon).", "r²SCAN+SOC single point with band energies (24 atoms, 36 k-points, with a search for the band edges over many further k-points): 14 s on 16 vCPUs (AMD EPYC).", "Together these used 21 vCPU-minutes.", "Of these, the runs added for a study of the band edges with spin–orbit coupling (methods run: r²SCAN+SOC) used 3.7 vCPU-minutes.", "A calculation may also rest on runs that weren't added for it."]}}